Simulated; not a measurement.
{"formula": "Na2MnScTe4", "space_group": "P2/m", "property": "relaxed structure and formation energy", "method": {"name": "r²SCAN+rVV10", "program": "dft"}, "notes": ["A learned potential took the relaxation's first steps, and DFT finished it. No distortion of lower symmetry was looked for, except any that an order of spins or orbitals brings, so the crystal may be unstable against one.", "The values with spin–orbit coupling rest on a further run, with no atom moved and the spins started along c. All the others leave it out.", "The hull is built from a list of measured and predicted phases of these elements, in the same method. Most of those were relaxed by a learned potential and then loosely by DFT, which in a few left the potential's cell as it was.", "In our tests the cohesive energies of 22 transition metals missed by 0.4 eV per atom on average, and a compound carries its elements' errors in proportion.", "The states at the Fermi level are averaged over about 0.1 eV.", "A label such as Na1 counts that element's sites, in the structure's order.", "Our list of phases has no other structure of this formula, so none was compared.", "r²SCAN+rVV10 can give a metal moments that are too large, or that the real one lacks, and can choose the wrong order."], "values": {"formation_energy_eV_per_atom": -1.042, "energy_above_hull_meV_per_atom": 30, "cohesive_energy_eV_per_atom": 3.54, "band_gap_eV": 0.0, "states_at_fermi_level_per_eV_per_atom": 0.27, "unenhanced_sommerfeld_coefficient_mJ_per_K2_per_mol_of_atoms": 0.63, "density_g_per_cm3": 4.93, "volume_Å3_per_atom": 27.6, "magnetic_order": "ferromagnetic", "kind_of_order_is_decided_in_this_method": true, "net_moment_μB_per_formula_unit": 4.02, "formation_energy_with_spin_orbit_eV_per_atom": -1.039, "band_gap_with_spin_orbit_eV": 0.0, "states_at_fermi_level_with_spin_orbit_per_eV_per_atom": 0.3, "dimensions_of_bonding": 3, "is_polar": false, "nearest_neighbours_Å": {"Mn–Te": 2.84, "Sc–Te": 2.9, "Na–Te": 3.15}, "neighbours": {"Na1": "6 Te (2 at 3.15 and 4 at 3.16 Å) [NaTe₆ octahedron, angles 80 to 100°]", "Na2": "6 Te at 3.21 Å [NaTe₆ octahedron, angles 80 to 100°]", "Mn": "6 Te (2 at 2.84 and 4 at 2.87 Å) [MnTe₆ octahedron]", "Sc": "6 Te (2 at 2.90 and 4 at 2.92 Å) [ScTe₆ octahedron]", "Te1": "2 Mn at 2.87 Å, 1 Sc at 2.90 Å and 3 Na (1 at 3.15 and 2 at 3.21 Å)", "Te2": "1 Mn at 2.84 Å, 2 Sc at 2.92 Å and 3 Na (2 at 3.16 and 1 at 3.21 Å)"}, "lowest_mixture_of_other_formulas": [{"formula": "NaScTe2", "space_group": "R-3m", "share_of_atoms": 0.5, "formation_energy_eV_per_atom": -1.409, "structure_is_by_analogy": true}, {"formula": "Na2MnTe2", "space_group": "Ibam", "share_of_atoms": 0.312, "formation_energy_eV_per_atom": -0.93, "structure_is_by_analogy": true}, {"formula": "MnTe2", "space_group": "P-3m1", "share_of_atoms": 0.188, "formation_energy_eV_per_atom": -0.41, "structure_is_by_analogy": true}], "energy_above_that_mixture_meV_per_atom": 30}, "structure": {"cell": {"a": 7.147, "b": 4.147, "c": 7.815, "beta": 107.55}, "sites": [["Na", "1a", 0, 0, 0], ["Na", "1e", 0.5, 0.5, 0], ["Mn", "1f", 0, 0.5, 0.5], ["Sc", "1g", 0.5, 0, 0.5], ["Te", "2m", 0.2334, 0, 0.7157], ["Te", "2n", 0.2531, 0.5, 0.2814]], "relaxed_in": "r²SCAN+rVV10", "before_relaxation": {"source": "a calculated one from the Alexandria database", "space_group": "P2/m", "cell": {"a": 7.152, "b": 4.176, "c": 7.942, "beta": 107.5}, "sites": [["Na", "1a", 0, 0, 0], ["Na", "1e", 0.5, 0.5, 0], ["Mn", "1f", 0, 0.5, 0.5], ["Sc", "1g", 0.5, 0, 0.5], ["Te", "2m", 0.2296, 0, 0.7106], ["Te", "2n", 0.2518, 0.5, 0.2853]]}}, "notes_on_the_results": {"notes": ["Through its 6 Te, Na1 shares edges with 6 Na, 4 Mn and 2 Sc, and corners with 6 Sc. Through its 6 Te, Na2 shares edges with 6 Na, 2 Mn and 4 Sc, and corners with 6 Mn. Through its 6 Te, Mn shares edges with 6 Na, 2 Mn and 4 Sc, and corners with 6 Na. Through its 6 Te, Sc shares edges with 6 Na, 4 Mn and 2 Sc, and corners with 6 Na.", "The formation energy is relative to bcc Na, antiferromagnetic δ-Mn (lower in r²SCAN+rVV10 than its usual form), hcp Sc (ferromagnetic in r²SCAN+rVV10, unlike the real metal; the moments lower that metal by about 40 meV per Sc atom) and trigonal Te.", "The MnTe₂ in the mixture lies 5 meV per atom below a measured form, which is in space group Pa-3 (COD 1011352).", "Its electrons could fill whole bands, but these overlap the next by at least 0.70 eV."], "on_the_method": {"known_error": "On compounds with a large volume per atom in our tests, it missed measured formation enthalpies by 0.06 eV per atom and volumes by 1.7% on average. Its competing phases and elements may have used any of our builds. Put on one zero, their energies agreed within 0.13 meV per atom in nine of ten, but about one magnetic run in fifty ended in another state."}}, "run_times": {"relaxation_and_ground_state": ["The learned potential PET-OMat, first guess at the structure, which DFT may not use (8 atoms): 12 s on 4 vCPUs (AMD EPYC).", "r²SCAN+rVV10 single point (8 atoms, 48 k-points, spin-polarised): 17 s on 4 vCPUs (Intel Xeon).", "r²SCAN+rVV10 single point, 17 runs (spin-polarised): from 6 s (8 atoms, 140 k-points, light settings) to 2.8 min (32 atoms, 108 k-points) on 16 vCPUs, summing to 6.2 min.", "r²SCAN+rVV10 relaxation, 2 runs (spin-polarised): 38 s (16 atoms, 216 k-points, 4 steps) and 41 s (8 atoms, 168 k-points, 7 steps) on 16 vCPUs (Intel Xeon).", "r²SCAN+rVV10 single point with band energies, 2 runs (8 atoms, 432 k-points, spin-polarised): 17 s (bands at 34 k-points) and 31 s (bands at 295 k-points) on 16 vCPUs (Intel Xeon).", "r²SCAN+rVV10 single point with density of states (8 atoms, 96 k-points, 768-point k-mesh for the density of states, spin-polarised): 14 s on 16 vCPUs (Intel Xeon).", "r²SCAN+rVV10+SOC single point with density of states (8 atoms, 96 k-points, 768-point k-mesh for the density of states): 89 s on 16 vCPUs (Intel Xeon).", "Together these used 2.7 vCPU-hours."]}}